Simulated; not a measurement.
{"formula": "HfPd6Bi", "space_group": "P4/mmm", "property": "electric field gradients and quadrupole couplings", "method": {"name": "r²SCAN", "program": "our DFT code", "known_error": "In our tests on 74 crystals, 83 quadrupole couplings of various elements lay typically 10% from the measured ones, and within 25% four times in five, though small ones can be far off."}, "notes": ["The gradients are for atoms at rest. Vzz is the tensor's principal value of largest size. A coupling is the size of eQVzz/h, for the isotope's tabulated quadrupole moment Q (Stone, IAEA, INDC(NDS)-0833, 2021, and for Bi arXiv:2503.19488). A site's number counts its element's sites in the structure's order. The gradients are calculated with harder PAW data than usual, which can change the gradients at elements other than Bi by about a tenth.", "Spin–orbit coupling is left out, which can move the gradients at and beside Hf and Bi. In our tests it moved some heavy elements' by next to nothing, and Bi's in Bi₂Se₃ by over half."], "caution": "Some of these results are doubtful; see the notes after them.", "structure": {"cell": {"a": 4.034, "c": 8.121}, "sites": [["Hf", "1a", 0, 0, 0], ["Pd", "1c", 0.5, 0.5, 0], ["Pd", "1d", 0.5, 0.5, 0.5], ["Pd", "4i", 0, 0.5, 0.2368], ["Bi", "1b", 0, 0, 0.5]], "relaxed_in": "r²SCAN", "starting_structure": "a calculated one from the Alexandria database"}, "values": {"sites": {"Hf": {"Vzz_1e21_V_per_m2": 1.14, "asymmetry": 0.0, "isotope": "177Hf", "quadrupole_coupling_size_MHz": 93.2, "highest_NQR_line_MHz": 20.0}, "Pd1": {"Vzz_1e21_V_per_m2": -8.95, "asymmetry": 0.0, "isotope": "105Pd", "quadrupole_coupling_size_MHz": 143, "highest_NQR_line_MHz": 42.9}, "Pd2": {"Vzz_1e21_V_per_m2": -8.29, "asymmetry": 0.0, "isotope": "105Pd", "quadrupole_coupling_size_MHz": 132, "highest_NQR_line_MHz": 39.7}, "Pd3": {"Vzz_1e21_V_per_m2": -9.99, "asymmetry": 0.17, "isotope": "105Pd", "quadrupole_coupling_size_MHz": 159, "highest_NQR_line_MHz": 47.6}, "Bi": {"Vzz_1e21_V_per_m2": 11.7, "asymmetry": 0.0, "Vzz_axis": "along c", "isotope": "209Bi", "quadrupole_coupling_size_MHz": 120, "highest_NQR_line_MHz": 20.0}}}, "ground_state": {"method": "r²SCAN", "program": "our DFT code", "energy_above_hull_meV_per_atom": 12, "magnetic_order": "none"}, "notes_on_the_results": {"notes": ["By Löwdin's projections, Bi's p orbital along the axis of Vzz holds 1.03 electrons, and the two across it 1.06 each on average. These counts move charge from anions to cations, so they compare only between sites with like neighbours, and to about 0.03 electron. In our tests an imbalance of under 0.2 electron followed the gradient poorly.", "The gradient at Pd1, Pd2 and Pd3 is what is left of large parts that cancel. In our repeats of gradients over 0.3 × 10²¹ V/m² that passed our other checks, our DFT code's and VASP's sizes differed by over a quarter at 3 of 36 sites of Pd and 12 of 55 of Pt.", "At Hf, Pd1, Pd2 and Pd3, a coarser mesh of k-points may change the gradient by up to a quarter, or by 0.04 × 10²¹ V/m² where it is small."]}, "run_times": {"this_property": ["Our DFT code, r²SCAN single point with electric field gradients (8 atoms, 2,800 k-points, 800 eV cutoff): 47 s on 16 vCPUs (AMD EPYC).", "Our DFT code, r²SCAN single point with electric field gradients (8 atoms, 1,440 k-points, 800 eV cutoff): 88 s on 4 vCPUs (AMD EPYC).", "Our DFT code, r²SCAN single point (8 atoms, 648 k-points): 26 s on 4 vCPUs (AMD EPYC).", "Together these used 20 vCPU-minutes."]}}